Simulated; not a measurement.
{"series": "The ions of MoOₙ(OH)2, in the gas", "what_changes": "the number of O ligands, n", "about": "These values are gathered from the members' own records, and the series may have further members that aren't given here. A pair of members is compared in the methods that have both. The methods disagree on it if two put it in opposite orders, each by more than any stated margin, and it's otherwise too close to tell if one is within that margin. Signs are counted likewise. A percentage is null where the mean size is within the margin. Agreement between methods doesn't show that they're right.", "quantities": [{"quantity": "the vertical ionisation energy, in eV", "methods_and_checks": ["Single points in PySCF, in a triple-zeta basis with diffuse functions (quadruple zeta for CCSD(T)), on ωB97X-D3(BJ) structures, with a shared spin–orbit shift and, unless the value is vertical, zero-point energy. A member may never have been made. The check that follows covers only the members that are marked as within it. On 24 measured vertical ionisation energies of transition metals' compounds (d⁰ and d¹⁰ halides and oxides, metallocenes and two carbonyls), ωB97M-V is off by a mean of 0.22 eV (2.3%), which passes the limit of 5% that was set beforehand, as do its trends."], "members": [{"member": "Mo(OH)2", "ωB97M-V": 7.82, "PBE0-D3(BJ)": 7.92, "r²SCAN-D4": 7.99, "B2GP-PLYP-D3(BJ)": 7.87, "CCSD(T)": 7.98}, {"member": "MoO(OH)2", "note": "The singlet of MoO(OH)2 lies too close to its triplet to be sure of its spin.", "ωB97M-V": 8.65, "PBE0-D3(BJ)": 8.59, "r²SCAN-D4": 8.3, "B2GP-PLYP-D3(BJ)": 8.34, "CCSD(T)": 8.43}, {"member": "MoO2(OH)2", "note": "In the reference determinant of B2GP-PLYP-D3(BJ), MoO2(OH)2⁺ at the neutral's structure is a mixture of spins (⟨S²⟩ is 0.95, against 0.75 for a pure doublet), which makes B2GP-PLYP-D3(BJ) less sure.", "ωB97M-V": 11.47, "PBE0-D3(BJ)": 11.27, "r²SCAN-D4": 11.14, "B2GP-PLYP-D3(BJ)": 11.91, "CCSD(T)": 11.57}], "agreement": {"margin": 0.05, "all methods": {"on_each_member's_sign": {"agree": 3, "disagree": 0}, "on_each_pair's_order": {"agree": 3, "disagree": 0}}, "PBE0-D3(BJ) against ωB97M-V": {"on_each_member's_sign": {"agree": 3, "disagree": 0}, "on_each_pair's_order": {"agree": 3, "disagree": 0}, "mean_difference": -0.0533, "mean_absolute_difference_as_percent_of_the_mean_size": 1.3, "mean_absolute_difference_in_changes_between_members_as_percent_of_their_mean_size": 8.2}, "r²SCAN-D4 against ωB97M-V": {"on_each_member's_sign": {"agree": 3, "disagree": 0}, "on_each_pair's_order": {"agree": 3, "disagree": 0}, "mean_difference": -0.17, "mean_absolute_difference_as_percent_of_the_mean_size": 3.0, "mean_absolute_difference_in_changes_between_members_as_percent_of_their_mean_size": 14.2}, "B2GP-PLYP-D3(BJ) against ωB97M-V": {"on_each_member's_sign": {"agree": 3, "disagree": 0}, "on_each_pair's_order": {"agree": 3, "disagree": 0}, "mean_difference": 0.06, "mean_absolute_difference_as_percent_of_the_mean_size": 2.9, "mean_absolute_difference_in_changes_between_members_as_percent_of_their_mean_size": 20.5}, "CCSD(T) against ωB97M-V": {"on_each_member's_sign": {"agree": 3, "disagree": 0}, "on_each_pair's_order": {"agree": 3, "disagree": 0}, "mean_difference": 0.0133, "mean_absolute_difference_as_percent_of_the_mean_size": 1.7, "mean_absolute_difference_in_changes_between_members_as_percent_of_their_mean_size": 10.4}}}, {"quantity": "the adiabatic ionisation energy, in eV", "methods_and_checks": ["Single points in PySCF, in a triple-zeta basis with diffuse functions (quadruple zeta for CCSD(T)), on ωB97X-D3(BJ) structures, with a shared spin–orbit shift and, unless the value is vertical, zero-point energy. A member may never have been made. Each ion has the lowest form that any start reached. Other isomers weren't searched for, and may lie lower. The check that follows covers only the members that are marked as within it. On 23 measured adiabatic ionisation energies of transition metals' compounds (small oxides, carbonyls, Cp compounds and three monofluorides), ωB97M-V is off by a mean of 0.22 eV (2.9%), which passes the limit of 5% that was set beforehand, as do its trends."], "members": [{"member": "Mo(OH)2", "ωB97M-V": 7.06, "PBE0-D3(BJ)": 7.08, "r²SCAN-D4": 7.02, "B2GP-PLYP-D3(BJ)": 6.96, "CCSD(T)": 7.02}, {"member": "MoO(OH)2", "note": "The singlet of MoO(OH)2 lies too close to its triplet to be sure of its spin.", "ωB97M-V": 8.0, "PBE0-D3(BJ)": 7.95, "r²SCAN-D4": 7.76, "B2GP-PLYP-D3(BJ)": 7.76, "CCSD(T)": 7.9}, {"member": "MoO2(OH)2", "ωB97M-V": 10.83, "PBE0-D3(BJ)": 10.72, "r²SCAN-D4": 10.66, "B2GP-PLYP-D3(BJ)": 11.07, "CCSD(T)": 11.01}], "agreement": {"margin": 0.05, "all methods": {"on_each_member's_sign": {"agree": 3, "disagree": 0}, "on_each_pair's_order": {"agree": 3, "disagree": 0}}, "PBE0-D3(BJ) against ωB97M-V": {"on_each_member's_sign": {"agree": 3, "disagree": 0}, "on_each_pair's_order": {"agree": 3, "disagree": 0}, "mean_difference": -0.0467, "mean_absolute_difference_as_percent_of_the_mean_size": 0.7, "mean_absolute_difference_in_changes_between_members_as_percent_of_their_mean_size": 3.4}, "r²SCAN-D4 against ωB97M-V": {"on_each_member's_sign": {"agree": 3, "disagree": 0}, "on_each_pair's_order": {"agree": 3, "disagree": 0}, "mean_difference": -0.15, "mean_absolute_difference_as_percent_of_the_mean_size": 1.7, "mean_absolute_difference_in_changes_between_members_as_percent_of_their_mean_size": 5.3}, "B2GP-PLYP-D3(BJ) against ωB97M-V": {"on_each_member's_sign": {"agree": 3, "disagree": 0}, "on_each_pair's_order": {"agree": 3, "disagree": 0}, "mean_difference": -0.0333, "mean_absolute_difference_as_percent_of_the_mean_size": 2.2, "mean_absolute_difference_in_changes_between_members_as_percent_of_their_mean_size": 12.7}, "CCSD(T) against ωB97M-V": {"on_each_member's_sign": {"agree": 3, "disagree": 0}, "on_each_pair's_order": {"agree": 3, "disagree": 0}, "mean_difference": 0.0133, "mean_absolute_difference_as_percent_of_the_mean_size": 1.2, "mean_absolute_difference_in_changes_between_members_as_percent_of_their_mean_size": 7.4}}}, {"quantity": "the adiabatic electron affinity, in eV", "methods_and_checks": ["Single points in PySCF, in a triple-zeta basis with diffuse functions (quadruple zeta for CCSD(T)), on ωB97X-D3(BJ) structures, with a shared spin–orbit shift and, unless the value is vertical, zero-point energy. A member may never have been made. Each ion has the lowest form that any start reached. Other isomers weren't searched for, and may lie lower. The check that follows covers only the members that are marked as within it. On 36 measured adiabatic electron affinities of transition metals' compounds (mostly oxides and carbonyls, with only two halides), ωB97M-V is off by a mean of 0.20 eV (9.8%), which passes the limit of 12% that was set beforehand, as do its trends."], "members": [{"member": "Mo(OH)2", "note": "In the reference determinant of B2GP-PLYP-D3(BJ), Mo(OH)2⁻ is a mixture of spins (⟨S²⟩ is 4.06, against 3.75 for a pure quartet), which makes B2GP-PLYP-D3(BJ) less sure.", "ωB97M-V": 0.84, "PBE0-D3(BJ)": 0.59, "r²SCAN-D4": 0.52, "B2GP-PLYP-D3(BJ)": 0.72, "CCSD(T)": 0.87}, {"member": "MoO(OH)2", "note": "The singlet of MoO(OH)2 lies too close to its triplet to be sure of its spin.", "ωB97M-V": 1.28, "PBE0-D3(BJ)": 1.14, "r²SCAN-D4": 1.15, "B2GP-PLYP-D3(BJ)": 1.26, "CCSD(T)": 1.37}, {"member": "MoO2(OH)2", "ωB97M-V": 1.59, "PBE0-D3(BJ)": 1.44, "r²SCAN-D4": 1.29, "B2GP-PLYP-D3(BJ)": 1.26, "CCSD(T)": 1.45}], "agreement": {"margin": 0.05, "all methods": {"on_each_member's_sign": {"agree": 3, "disagree": 0}, "on_each_pair's_order": {"agree": 2, "disagree": 0, "too_close_to_tell": 1}}, "PBE0-D3(BJ) against ωB97M-V": {"on_each_member's_sign": {"agree": 3, "disagree": 0}, "on_each_pair's_order": {"agree": 3, "disagree": 0}, "mean_difference": -0.18, "mean_absolute_difference_as_percent_of_the_mean_size": 14.6, "mean_absolute_difference_in_changes_between_members_as_percent_of_their_mean_size": 14.7}, "r²SCAN-D4 against ωB97M-V": {"on_each_member's_sign": {"agree": 3, "disagree": 0}, "on_each_pair's_order": {"agree": 3, "disagree": 0}, "mean_difference": -0.25, "mean_absolute_difference_as_percent_of_the_mean_size": 20.2, "mean_absolute_difference_in_changes_between_members_as_percent_of_their_mean_size": 25.3}, "B2GP-PLYP-D3(BJ) against ωB97M-V": {"on_each_member's_sign": {"agree": 3, "disagree": 0}, "on_each_pair's_order": {"agree": 2, "disagree": 0, "too_close_to_tell": 1}, "mean_difference": -0.157, "mean_absolute_difference_as_percent_of_the_mean_size": 12.7, "mean_absolute_difference_in_changes_between_members_as_percent_of_their_mean_size": 41.3}, "CCSD(T) against ωB97M-V": {"on_each_member's_sign": {"agree": 3, "disagree": 0}, "on_each_pair's_order": {"agree": 3, "disagree": 0}, "mean_difference": -0.00667, "mean_absolute_difference_as_percent_of_the_mean_size": 7.0, "mean_absolute_difference_in_changes_between_members_as_percent_of_their_mean_size": 30.7}}}, {"quantity": "the peak of the total cross section for ionisation by electrons, in Å²", "methods_and_checks": ["The binary-encounter-Bethe (BEB) model, on PySCF's Hartree–Fock orbitals with its threshold moved to DFT's ionisation energy, or on G₀W₀'s levels from ωB97X-D3(BJ). Both have core potentials beyond Ne. On 1 measured peak cross section of a transition metal's compound, BEB on Hartree–Fock's levels is off by 0.30 Å² (2.0%), but that is too few to judge."], "members": [{"member": "Mo(OH)2", "BEB on Hartree–Fock's levels": 8.54, "BEB on G₀W₀'s levels": 10.3}, {"member": "MoO(OH)2", "note": "The singlet of MoO(OH)2 lies too close to its triplet to be sure of its spin.", "BEB on Hartree–Fock's levels": 8.95, "BEB on G₀W₀'s levels": 10.8}, {"member": "MoO2(OH)2", "BEB on Hartree–Fock's levels": 9.39, "BEB on G₀W₀'s levels": 11.3}], "agreement": {"BEB on G₀W₀'s levels against BEB on Hartree–Fock's levels": {"on_each_member's_sign": {"agree": 3, "disagree": 0}, "on_each_pair's_order": {"agree": 3, "disagree": 0}, "mean_difference": 1.84, "mean_absolute_difference_as_percent_of_the_mean_size": 20.5, "mean_absolute_difference_in_changes_between_members_as_percent_of_their_mean_size": 17.6}}}, {"quantity": "the mean static electronic polarisability, in Å³", "methods_and_checks": ["ωB97M-V without its VV10 term, in PySCF, with all electrons in x2c-TZVPPall and diffuse functions. The polarisability is the electronic part alone, from the dipole in small static fields. The check that follows covers only the members that are marked as within it. On 16 measured polarisabilities (of hydrides, halides, three metallocenes and OsO4), ωB97M-V is off by a mean of 0.31 Å³ (3.6%), which passes the limit of 6% that was set beforehand, as do its trends."], "members": [{"member": "Mo(OH)2", "ωB97M-V": 8.55}, {"member": "MoO(OH)2", "note": "The singlet of MoO(OH)2 lies too close to its triplet to be sure of its spin.", "ωB97M-V": 7.58}, {"member": "MoO2(OH)2", "ωB97M-V": 7.74}]}]}